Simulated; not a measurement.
{"formula": "ZnSO4·7H2O", "space_group": "P2_12_12_1", "property": "relaxed structure and ground state", "method": {"name": "vdW-DF3-opt2", "program": "VASP 6.6.1", "in_general": "The crystal is relaxed with density functional theory in VASP, a plane-wave PAW code, using vdW-DF3-opt2, a nonlocal van der Waals functional, with spin. DFT starts from a learned potential's guess (PET-MAD or PET-OMat) where that lies near the starting structure, and from the starting structure too where the guess goes far. A few collinear magnetic orders are tried wherever a moment survives, and the relaxation keeps the starting symmetry unless such an order lowers it. All this is at 0 K, for perfectly ordered crystals, without zero-point energy, spin–orbit coupling or a Hubbard U. VASP gives the energies, forces and stresses, and our own optimiser moves the atoms and the cell, with the stress corrected for the finite cutoff."}, "values": {"volume_Å3_per_atom": 8.73, "density_g_per_cm3": 2.03, "formation_energy_eV_per_atom": -1.173, "band_gap_eV": 4.79, "least_direct_gap_eV": 4.79, "magnetic_order": "none"}, "structure": {"cell": {"a": 6.677, "b": 11.82, "c": 11.946}, "sites": [["Zn", "4a", 0.0395, 0.0835, 0.3958], ["H", "4a", -0.0154, 0.5157, 0.3656], ["H", "4a", 0.0133, 0.8972, 0.5263], ["H", "4a", 0.0251, 0.6377, 0.8858], ["H", "4a", 0.0504, 0.5666, 0.4825], ["H", "4a", 0.1018, 0.2684, 0.2764], ["H", "4a", 0.1349, 0.7665, 0.1981], ["H", "4a", 0.09, 0.9047, -0.0037], ["H", "4a", 0.2288, 0.5823, 0.9376], ["H", "4a", 0.1644, 0.7777, 0.9641], ["H", "4a", 0.1979, 0.8794, 0.4451], ["H", "4a", 0.1854, 0.4206, 0.7258], ["H", "4a", 0.1973, 0.9191, 0.7219], ["H", "4a", 0.2432, 0.5446, 0.6805], ["H", "4a", 0.2551, 0.9528, 0.2465], ["S", "4a", 0.0017, 0.2221, 0.8256], ["O", "4a", -0.0015, 0.2451, 0.3317], ["O", "4a", 0.017, 0.3488, 0.8261], ["O", "4a", 0.0643, 0.499, 0.4341], ["O", "4a", 0.0716, 0.1758, 0.9342], ["O", "4a", 0.066, 0.9185, 0.4519], ["O", "4a", 0.1099, 0.6319, 0.9537], ["O", "4a", 0.1316, 0.1766, 0.7318], ["O", "4a", 0.2089, 0.687, 0.6951], ["O", "4a", 0.1906, 0.0289, 0.2423], ["O", "4a", 0.1881, 0.8596, 0.9519], ["O", "4a", 0.2412, 0.538, 0.1668]], "relaxed_in": "vdW-DF3-opt2", "starting_structure": "a measured one from the Crystallography Open Database", "before_relaxation": {"space_group": "P2_12_12_1", "cell": {"a": 6.772, "b": 11.728, "c": 11.973}, "sites": [["Zn", "4a", 0.0399, 0.0777, 0.3939], ["H", "4a", 0.015, 0.518, 0.374], ["H", "4a", 0.026, 0.885, 0.496], ["H", "4a", 0.038, 0.631, 0.903], ["H", "4a", 0.06, 0.568, 0.475], ["H", "4a", 0.085, 0.254, 0.271], ["H", "4a", 0.092, 0.754, 0.193], ["H", "4a", 0.122, 0.904, 0.005], ["H", "4a", 0.176, 0.585, 0.945], ["H", "4a", 0.186, 0.81, 0.965], ["H", "4a", 0.197, 0.871, 0.432], ["H", "4a", 0.21, 0.436, 0.714], ["H", "4a", 0.216, 0.912, 0.724], ["H", "4a", 0.238, 0.542, 0.695], ["H", "4a", 0.246, 0.964, 0.25], ["S", "4a", 0.0092, 0.2266, 0.817], ["O", "4a", 0.0047, 0.2392, 0.3293], ["O", "4a", 0.0171, 0.3511, 0.814], ["O", "4a", 0.0657, 0.5097, 0.4376], ["O", "4a", 0.0737, 0.1851, 0.9247], ["O", "4a", 0.0737, 0.9147, 0.4512], ["O", "4a", 0.1091, 0.627, 0.96], ["O", "4a", 0.1369, 0.1803, 0.7287], ["O", "4a", 0.1924, 0.6886, 0.7047], ["O", "4a", 0.1939, 0.0288, 0.2485], ["O", "4a", 0.2032, 0.8642, 0.964], ["O", "4a", 0.2269, 0.5318, 0.1726]]}}, "measured": ["The calculation began from the structure of COD 9017540 (Anderson et al., Mineralogical Magazine, 2005)."], "notes_on_the_results": {"notes": ["Relaxed ZnSO₄·7H₂O: space group P2_12_12_1, 108 atoms in the primitive cell, 8.73 Å³ per atom, 2.03 g/cm³", "Neighbours: Zn has 6 O at 2.05 to 2.19 Å [ZnO₆ octahedron, angles 86 to 97°]. H1, H5, H6, H7, H8, H10, H13 and H14 have 1 O at 0.99 to 1.01 Å, and face 1 O at 1.68 to 1.75 Å (O–H···O 169 to 176°). H2, H3, H4, H9, H11 and H12 have 1 O at 0.99 to 1.00 Å, and face 1 O at 1.75 to 1.87 Å (O–H···O 159 to 172°). S has 4 O at 1.48 to 1.52 Å. O1, O5, O6, O9, O10 and O11 have 2 H at 0.99 to 1.01 Å (104 to 110° apart) and 1 Zn at 2.05 to 2.19 Å. O2, O4, O7 and O8 have 1 S at 1.48 to 1.52 Å. O3 has 2 H at 0.99 and 1.00 Å (106° apart).", "The strongest bonds, judged by their lengths, form separate ZnO₆H₁₂, SO₄ and H₂O groups, and the shortest contact between those is H–O at 1.68 Å. Between atoms other than H it is O–O at 2.67 Å.", "DFT ends in this structure both from the starting structure and from a learned potential's guess.", "Formation energy: −1.173 eV per atom, from hcp Zn (space group P6_3/mmc), H₂ molecules, orthorhombic S₈ (space group Fddd) and O₂ molecules.", "Magnetism: no moments survive from a start with parallel spins.", "Band gap (vdW-DF3-opt2): 4.79 eV, direct, at Γ."]}, "run_times": {"this_calculation": ["The learned potential PET-MAD, first guess at the structure, which DFT may not use (108 atoms): 69 s on 4 vCPUs (Intel Xeon).", "VASP, vdW-DF3-opt2 single point, 2 runs (108 atoms, 8 k-points, spin-polarised, light settings): 8.9 to 9.7 min each on 32 vCPUs (AMD EPYC).", "The learned potential PET-OMat, finite-difference Hessian to precondition DFT's relaxation, 4 runs (108 atoms): 49 to 65 s each on 4 vCPUs, summing to 3.9 min.", "VASP, vdW-DF3-opt2 relaxation, 3 runs (108 atoms): from 36 min (24 k-points, 3 steps) to 63 min (4 k-points, 17 steps) on 32 vCPUs (AMD EPYC), summing to 2.7 h.", "VASP, vdW-DF3-opt2 relaxation, unconverged (108 atoms, 4 k-points, 26 steps): 2.1 h on 32 vCPUs (AMD EPYC).", "VASP, vdW-DF3-opt2 single point with band energies (108 atoms, 12 k-points, bands at 50 k-points): 35 min on 32 vCPUs (AMD EPYC).", "Together these used 180 vCPU-hours."]}}